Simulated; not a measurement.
{"formula": "Ba8Bi6O21", "space_group": "P-1", "property": "Bader charges", "method": {"name": "r²SCAN, with Bader's analysis of the density", "program": "our DFT code", "known_error": "In our tests on over 100 crystals, our DFT code's and VASP's mean charges of an element differed by 0.01 e in the median, and by about 0.3 e at most, in perchlorates, where our DFT code's match a calculation with all the electrons."}, "notes": ["Sites are numbered by element in the order of the structure's list, and are given only where an element's atoms differ by 0.05 e or more.", "A Bader charge is not an oxidation state: in a salt it's usually smaller, and in an alloy it also counts how the atoms share the space.", "Our own script averages the atoms' charges, and gives any maximum of the density on a bond between two like atoms of a non-metal or metalloid to those atoms.", "Electrons between the atoms, as in an electride, count as an atom's unless the density has a maximum there.", "The values leave out spin–orbit coupling."], "caution": "The crystal's structure or ground state is in some doubt; see the notes after the results.", "structure": {"cell": {"a": 8.786, "b": 10.733, "c": 13.78, "alpha": 97.61, "beta": 90.23, "gamma": 113.46}, "sites": [["Ba", "2i", 0.0429, 0.5684, 0.3618], ["Ba", "2i", 0.1, 0.71, 0.0708], ["Ba", "2i", 0.1748, 0.8571, 0.7904], ["Ba", "2i", 0.2314, -0.011, 0.5026], ["Ba", "2i", 0.329, 0.1493, 0.2082], ["Ba", "2i", 0.394, 0.2855, 0.9303], ["Ba", "2i", 0.4315, 0.8635, 0.2924], ["Ba", "2i", 0.4675, 0.4312, 0.6433], ["Bi", "1a", 0, 0, 0], ["Bi", "1d", 0.5, 0, 0], ["Bi", "2i", 0.0723, 0.1443, 0.7159], ["Bi", "2i", 0.151, 0.2846, 0.4275], ["Bi", "2i", 0.212, 0.4247, 0.1427], ["Bi", "2i", 0.2835, 0.5693, 0.8565], ["Bi", "2i", 0.3562, 0.7088, 0.5786], ["O", "2i", -0.0337, 0.945, 0.6268], ["O", "2i", 0.0269, 0.9451, 0.1532], ["O", "2i", 0.0295, 0.5676, 0.8737], ["O", "2i", 0.114, 0.7108, 0.5579], ["O", "2i", 0.1788, 0.3426, 0.8089], ["O", "2i", 0.1094, 0.2252, 0.0547], ["O", "2i", 0.1403, 0.3249, 0.2689], ["O", "2i", 0.169, 0.2274, 0.5824], ["O", "2i", 0.1371, 0.8275, 0.3156], ["O", "2i", 0.265, 1.0199, 0.9765], ["O", "2i", 0.3069, 0.6106, 0.2312], ["O", "2i", 0.2722, 0.587, 0.6988], ["O", "2i", 0.2784, 0.5189, 0.0115], ["O", "2i", 0.2674, 0.5171, 0.4831], ["O", "2i", 0.285, 0.1199, 0.7449], ["O", "2i", 0.4104, 0.3071, 0.3988], ["O", "2i", 0.4313, 0.8791, 0.683], ["O", "2i", 0.4085, 0.9028, 0.1176], ["O", "2i", 0.3976, 0.7997, 0.9089], ["O", "2i", 0.4473, 0.822, 0.4666], ["O", "2i", 0.4521, 0.4125, 0.1485]], "relaxed_in": "r²SCAN", "starting_structure": "a calculated one from the Materials Project"}, "values": {"mean_charges_e": {"Ba": 1.59, "Bi": 2.32, "O": -1.27}, "charges_of_unlike_sites_e": {"Ba1": 1.6, "Ba2": 1.61, "Ba3": 1.59, "Ba4": 1.59, "Ba5": 1.59, "Ba6": 1.61, "Ba7": 1.55, "Ba8": 1.6, "Bi1": 2.1, "Bi2": 2.49, "Bi3": 2.52, "Bi4": 2.03, "Bi5": 2.44, "Bi6": 2.15, "Bi7": 2.51, "O1": -1.29, "O2": -1.28, "O3": -1.27, "O4": -1.29, "O5": -1.28, "O6": -1.24, "O7": -1.27, "O8": -1.29, "O9": -1.26, "O10": -1.28, "O11": -1.28, "O12": -1.25, "O13": -1.25, "O14": -1.27, "O15": -1.26, "O16": -1.28, "O17": -1.28, "O18": -1.24, "O19": -1.27, "O20": -1.3, "O21": -1.27}, "mean_basin_volumes_Å3": {"Ba": 23.9, "Bi": 14.0, "O": 15.0}}, "ground_state": {"method": "r²SCAN", "program": "our DFT code", "energy_above_hull_meV_per_atom": 4, "magnetic_order": "none"}, "notes_on_the_results": {"notes": ["The remaining notes are on the crystal's structure and ground state.", "The crystal's relaxation moved far from the starting structure.", "The ground state's Fermi level lies about 0.3 eV below a gap of about 0.6 eV, with 2 holes between them for every 70 atoms.", "By the formula's charges, its Bi has a partly filled s shell, so in the real crystal those ions may split into two valences and open a gap. In our tests BaBiO₃, SrBiO₃ and BiO₂ were metals with one Bi site, but had gaps in lower forms with two."]}, "run_times": {"this_property": ["Our DFT code, r²SCAN single point with Bader charges (70 atoms, 90 k-points): 4.1 min on 16 vCPUs (AMD EPYC)."]}}